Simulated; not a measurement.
{"formula": "Rb3AgCu2Cl8", "space_group": "P-3m1", "property": "relaxed structure and formation energy", "method": {"name": "r²SCAN+rVV10", "program": "dft"}, "notes": ["A learned potential took the relaxation's first steps, and DFT finished it. No distortion of lower symmetry was looked for, except any that an order of spins or orbitals brings, so the crystal may be unstable against one.", "The hull is built from a list of measured and predicted phases of these elements, in the same method. Most of those were relaxed by a learned potential and then loosely by DFT, which in a few left the potential's cell as it was.", "In our tests the cohesive energies of 22 transition metals missed by 0.4 eV per atom on average, and a compound carries its elements' errors in proportion.", "The states at the Fermi level are averaged over about 0.1 eV.", "A label such as Rb1 counts that element's sites, in the structure's order.", "The formation energy is relative to bcc Rb, fcc Ag, fcc Cu and Cl₂ molecules.", "Our list of phases has no other structure of this formula, so none was compared.", "r²SCAN binds monovalent Cu in halides too weakly against divalent Cu and the metal, by 0.3 to 0.5 eV for each Cu atom in our tests against measurement. So it makes the real CuCl, CuBr and CuI unstable, and halides with less Cu too stable.", "Without a U, r²SCAN+rVV10 can turn an insulating oxide or halide with moments into a metal.", "r²SCAN+rVV10 can give a metal moments that are too large, or that the real one lacks, and can choose the wrong order."], "caution": "Some of these results are doubtful; see the notes after them.", "values": {"formation_energy_eV_per_atom": -1.408, "energy_above_hull_meV_per_atom": 53, "cohesive_energy_eV_per_atom": 3.15, "band_gap_eV": 0.0, "states_at_fermi_level_per_eV_per_atom": 0.42, "unenhanced_sommerfeld_coefficient_mJ_per_K2_per_mol_of_atoms": 1.0, "density_g_per_cm3": 3.38, "volume_Å3_per_atom": 27.16, "magnetic_order": "antiferromagnetic", "kind_of_order_is_decided_in_this_method": true, "net_moment_μB_per_formula_unit": 0.0, "dimensions_of_bonding": 3, "is_polar": false, "nearest_neighbours_Å": {"Cu–Cl": 2.16, "Ag–Cl": 2.61, "Rb–Cl": 3.11}, "neighbours": {"Rb1": "12 Cl (6 at 3.52 and 6 at 4.02 Å) [distorted RbCl₁₂ icosahedron]", "Rb2": "10 Cl (1 at 3.11, 3 at 3.39 and 6 at 3.52 Å)", "Ag": "6 Cl at 2.61 Å [AgCl₆ octahedron, angles 84 to 96°]", "Cu": "4 Cl (1 at 2.16 and 3 at 2.27 Å) [CuCl₄ tetrahedron, angles 99 to 119°]", "Cl1": "1 Cu at 2.16 Å and 4 Rb (1 at 3.11 and 3 at 4.02 Å)", "Cl2": "1 Cu at 2.27 Å, 1 Ag at 2.61 Å (Cu–Cl–Ag 169°) and 4 Rb (1 at 3.39 and 3 at 3.52 Å)"}, "shortest_distances_of_other_pairs_Å": {"Rb–Cu": 3.83}, "lowest_mixture_of_other_formulas": [{"formula": "RbCuCl3", "space_group": "I4/mcm", "share_of_atoms": 0.714, "formation_energy_eV_per_atom": -1.451, "structure_is_from": "the Materials Project"}, {"formula": "Rb2AgCl3", "space_group": "Pnma", "share_of_atoms": 0.214, "formation_energy_eV_per_atom": -1.755, "structure_is_from": "the Materials Project"}, {"formula": "AgCl", "space_group": "Fm-3m", "share_of_atoms": 0.071, "formation_energy_eV_per_atom": -0.673, "structure_is_from": "the Materials Project"}], "energy_above_that_mixture_meV_per_atom": 53}, "structure": {"cell": {"a": 6.941, "c": 9.114}, "sites": [["Rb", "1a", 0, 0, 0], ["Rb", "2d", "1/3", "2/3", 0.3811], ["Ag", "1b", 0, 0, 0.5], ["Cu", "2d", "1/3", "2/3", 0.8019], ["Cl", "2d", "1/3", "2/3", 0.0395], ["Cl", "6i", 0.1674, 0.8326, 0.6825]], "relaxed_in": "r²SCAN+rVV10", "before_relaxation": {"source": "a calculated one from the Alexandria database", "space_group": "P-3m1", "cell": {"a": 7.141, "c": 9.307}, "sites": [["Rb", "1a", 0, 0, 0], ["Rb", "2d", "1/3", "2/3", 0.3693], ["Ag", "1b", 0, 0, 0.5], ["Cu", "2d", "1/3", "2/3", 0.7911], ["Cl", "2d", "1/3", "2/3", 0.0252], ["Cl", "6i", 0.1685, 0.8315, 0.6738]]}}, "notes_on_the_results": {"notes": ["Through its 6 Cl, Ag shares corners with 6 Cu. Through its 4 Cl, Cu shares corners with 3 Ag. That count leaves out Rb.", "The Ag ions lie on a symmetry axis and, by a rough count from the net moment, may have their d level partly filled, and no run started from a Jahn–Teller distortion that alternates from ion to ion. So r²SCAN+rVV10 could have missed a gap that needs such a distortion, or an order of the orbitals or charges.", "Its Fermi level lies about 0.2 eV below a gap of about 3.3 eV, with 4 holes between them for every 28 atoms."], "on_the_method": {"known_error": "On compounds with a large volume per atom in our tests, it missed measured formation enthalpies by 0.06 eV per atom and volumes by 1.7% on average. Its competing phases and elements may have used any of our builds. Put on one zero, their energies agreed within 0.13 meV per atom in nine of ten, but about one magnetic run in fifty ended in another state."}}, "run_times": {"relaxation_and_ground_state": ["The learned potential PET-MAD, first guess at the structure, which DFT may not use (14 atoms): 14 s on 4 vCPUs (AMD EPYC).", "r²SCAN+rVV10 single point, 2 runs (14 atoms): 14 s (72 k-points, light settings) and 22 s (36 k-points, spin-polarised) on 4 vCPUs (Intel Xeon).", "r²SCAN+rVV10 single point, 15 runs (spin-polarised): from 5 s (14 atoms, 72 k-points, light settings) to 38 s (28 atoms, 36 k-points, light settings) on 16 vCPUs, summing to 5.0 min.", "r²SCAN+rVV10 relaxation (14 atoms, 108 k-points, spin-polarised, 5 steps): 33 s on 16 vCPUs (Intel Xeon).", "r²SCAN+rVV10 single point with band energies (28 atoms, 144 k-points, bands at 57 k-points, spin-polarised): 32 s on 16 vCPUs (AMD EPYC).", "Together these used 1.7 vCPU-hours."]}}